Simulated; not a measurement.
{"formula": "Ca4Mg3Ir2", "space_group": "C2/m", "property": "relaxed structure and formation energy", "method": {"name": "r²SCAN", "program": "our DFT code", "known_error": "On alloys and other crystals with few anions or none in our tests, it missed measured formation enthalpies by 0.05 eV per atom and volumes by 1.5% on average. Its competing phases and elements may have used any of our builds. Put on one zero, their energies agreed within 0.13 meV per atom in nine of ten, but about one magnetic run in fifty ended in another state."}, "notes": ["A learned potential took the relaxation's first steps, and DFT finished it. No distortion of lower symmetry was looked for, except any that an order of spins or orbitals brings, so the crystal may be unstable against one.", "The values with spin–orbit coupling rest on a further run, with no atom moved. All the others leave it out. In our tests on six compounds, our DFT code and VASP differed by 0.01 eV per atom on average in the coupling's effect on the formation energy.", "The hull is built from a list of measured and predicted phases of these elements, in the same method. Most of those were relaxed by a learned potential and then loosely by DFT, which in a few left the potential's cell as it was.", "In our tests the cohesive energies of 22 transition metals missed by 0.4 eV per atom on average, and a compound carries its elements' errors in proportion.", "The states at the Fermi level are averaged over about 0.1 eV.", "A label such as Ca1 counts that element's sites, in the structure's order.", "The formation energy is relative to fcc Ca, hcp Mg and fcc Ir.", "Our list of phases has no other structure of this formula, so none was compared."], "values": {"formation_energy_eV_per_atom": -0.296, "energy_above_hull_meV_per_atom": 45, "cohesive_energy_eV_per_atom": 3.38, "band_gap_eV": 0.0, "states_at_fermi_level_per_eV_per_atom": 0.53, "unenhanced_sommerfeld_coefficient_mJ_per_K2_per_mol_of_atoms": 1.26, "density_g_per_cm3": 4.34, "volume_Å3_per_atom": 26.26, "magnetic_order": "none", "formation_energy_with_spin_orbit_eV_per_atom": -0.279, "band_gap_with_spin_orbit_eV": 0.0, "states_at_fermi_level_with_spin_orbit_per_eV_per_atom": 0.54, "dimensions_of_bonding": 3, "is_polar": false, "nearest_neighbours_Å": {"Mg–Ir": 2.68, "Ca–Ir": 2.92}, "neighbours": {"Ca1": "3 Ir (2 at 3.00 and 1 at 3.11 Å), 4 Mg (1 at 3.26, 1 at 3.38 and 2 at 3.41 Å) and 4 Ca (2 at 3.48 and 2 at 3.71 Å)", "Ca2": "2 Ir at 2.92 and 3.09 Å, 6 Mg (2 at 3.23, 2 at 3.37 and 2 at 3.50 Å) and 2 Ca at 3.71 Å", "Mg1": "4 Ir at 2.75 Å, 2 Mg at 2.94 Å and 6 Ca (4 at 3.23 and 2 at 3.38 Å)", "Mg2": "2 Ir at 2.68 Å, 1 Mg at 2.94 Å and 7 Ca at 3.26 to 3.50 Å", "Ir": "4 Mg (2 at 2.68 and 2 at 2.75 Å) and 5 Ca at 2.92 to 3.11 Å"}, "shortest_distances_of_other_pairs_Å": {"Ir–Ir": 3.51}, "lowest_mixture_of_other_formulas": [{"formula": "CaMg2Ir", "space_group": "Pnma", "share_of_atoms": 0.611, "formation_energy_eV_per_atom": -0.392, "structure_is_by_analogy": true}, {"formula": "Ca4Ir", "space_group": "I4_1/amd", "share_of_atoms": 0.347, "formation_energy_eV_per_atom": -0.276, "structure_is_by_analogy": true}, {"formula": "CaMg2", "space_group": "P6_3/mmc", "share_of_atoms": 0.042, "formation_energy_eV_per_atom": -0.131, "structure_is_from": "the Materials Project"}], "energy_above_that_mixture_meV_per_atom": 45}, "structure": {"cell": {"a": 15.838, "b": 4.234, "c": 7.485, "beta": 109.65}, "sites": [["Ca", "4i", 0.2268, 0, 0.1623], ["Ca", "4i", 0.4205, 0, 0.6592], ["Mg", "2a", 0, 0, 0], ["Mg", "4i", 0.094, 0, 0.7222], ["Ir", "4i", 0.4007, 0, 0.0559]], "relaxed_in": "r²SCAN", "before_relaxation": {"source": "a calculated one from the Alexandria database", "space_group": "C2/m", "cell": {"a": 15.836, "b": 4.288, "c": 7.437, "beta": 109.33}, "sites": [["Ca", "4i", 0.2269, 0, 0.1644], ["Ca", "4i", 0.4216, 0, 0.6595], ["Mg", "2a", 0, 0, 0], ["Mg", "4i", 0.0949, 0, 0.7182], ["Ir", "4i", 0.3996, 0, 0.0556]]}}, "notes_on_the_results": {"notes": ["No moments survive from a start with parallel spins."]}, "run_times": {"relaxation_and_ground_state": ["The learned potential PET-MAD, first guess at the structure, which DFT may not use (9 atoms): 10 s on 4 vCPUs (AMD EPYC).", "Our DFT code, r²SCAN single point, 2 runs (9 atoms): 12 s (160 k-points, light settings) and 33 s (48 k-points, spin-polarised) on 4 vCPUs (AMD EPYC).", "Our DFT code, r²SCAN single point, 2 runs (9 atoms): 11 s (432 k-points) and 12 s (160 k-points, spin-polarised, light settings) on 16 vCPUs (AMD EPYC).", "Our DFT code, r²SCAN relaxation, 2 runs (9 atoms, 5 steps): 11 s (160 k-points) and 22 s (432 k-points) on 16 vCPUs (AMD EPYC).", "Our DFT code, r²SCAN single point with band energies (9 atoms, 200 k-points, bands at 282 k-points): 11 s on 16 vCPUs (AMD EPYC).", "Our DFT code, r²SCAN single point with density of states (9 atoms, 80 k-points, 640-point k-mesh for the density of states): 13 s on 16 vCPUs (AMD EPYC).", "Our DFT code, r²SCAN+SOC single point with density of states (9 atoms, 80 k-points, 640-point k-mesh for the density of states): 33 s on 16 vCPUs (AMD EPYC).", "Together these used 34 vCPU-minutes."]}}